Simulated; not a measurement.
{"formula": "V2Rh5Ge", "space_group": "Pbam", "property": "Bader charges", "method": {"name": "r²SCAN, with Bader's analysis of the density", "program": "our DFT code", "known_error": "In our tests on over 100 crystals, our DFT code's and VASP's mean charges of an element differed by 0.01 e in the median, and by about 0.3 e at most, in perchlorates, where our DFT code's match a calculation with all the electrons."}, "notes": ["Sites are numbered by element in the order of the structure's list, and are given only where an element's atoms differ by 0.05 e or more.", "A Bader charge is not an oxidation state: in a salt it's usually smaller, and in an alloy it also counts how the atoms share the space.", "Our own script averages the atoms' charges, and gives any maximum of the density on a bond between two like atoms of a non-metal or metalloid to those atoms.", "Electrons between the atoms, as in an electride, count as an atom's unless the density has a maximum there.", "The remaining notes are on the crystal's structure and ground state.", "r²SCAN can give a metal moments that are too large, or that the real one lacks, and can choose the wrong order."], "structure": {"cell": {"a": 5.348, "b": 10.474, "c": 3.891}, "sites": [["V", "4g", 0.1775, 0.1423, 0], ["Rh", "2b", 0, 0, 0.5], ["Rh", "4g", 0.1941, 0.3907, 0], ["Rh", "4h", 0.0651, 0.7439, 0.5], ["Ge", "2d", 0, 0.5, 0.5]], "relaxed_in": "r²SCAN", "starting_structure": "a calculated one from the Alexandria database"}, "values": {"mean_charges_e": {"V": 1.27, "Rh": -0.57, "Ge": 0.34}, "charges_of_unlike_sites_e": {"Rh1": -0.56, "Rh2": -0.61, "Rh3": -0.55}, "mean_basin_volumes_Å3": {"V": 9.3, "Rh": 15.6, "Ge": 12.3}}, "ground_state": {"method": "r²SCAN", "program": "our DFT code", "energy_above_hull_meV_per_atom": 0, "magnetic_order": "antiferromagnetic"}, "run_times": {"this_property": ["Our DFT code, r²SCAN single point with Bader charges (32 atoms, 210 k-points, spin-polarised): 2.7 min on 16 vCPUs (AMD EPYC)."]}}